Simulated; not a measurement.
{"formula": "Hf3SiC", "space_group": "Cmcm", "property": "orbital make-up of the electronic states", "method": {"name": "r²SCAN, with Löwdin's projections of the states", "program": "our DFT code", "known_error": "In our tests on 61 crystals, our DFT code and VASP agreed within 0.05 eV on a centre and 1 point on a share nine times in ten, but another choice of orbitals often changes a share by 10 to 60% of itself, and typically moves a centre by 0.1 eV, or by 0.3 for an early metal's d and 0.7 for a metal's p."}, "notes": ["Our DFT code projects the states on free atoms' orbitals, made orthogonal by Löwdin's method, and our own script averages over energy, so counts and shares are approximate.", "A shell's centre is the mean energy of the middle 80% of its filled states, over all its element's atoms, and its marks are the means around their 10% and 90% points. Its count includes its share of the bonds, so a formally empty shell has one too.", "Energies are from the Fermi level, and states are counted down to −17 eV. A shell may have gaps between its marks, so its centre is a mean and needn't be a level. Weight in a distant band can pull a mark far out, and the centre too.", "Densities of states are of both spins, and are converged to about 5%, except beside narrow peaks and in dips. Those at the Fermi level are averaged over about 0.1 eV, so beside a steep edge they take in its tail.", "The rest of the states lies in shells that aren't named, such as most elements' outer s, or in no orbital, as between the atoms. Most metals' empty p shells aren't projected on, so their neighbours' counts and shares take in part of that weight.", "These states are calculated without spin–orbit coupling, which would split Hf 5d."], "values": {"filled_shells": {"Hf 5d": {"electrons_per_atom": 3.0, "centre_eV": -2.43, "lower_mark_eV": null, "upper_mark_eV": -0.4}, "Si 3p": {"electrons_per_atom": 3.0, "centre_eV": -2.93, "lower_mark_eV": -5.1, "upper_mark_eV": -1.3}, "C 2p": {"electrons_per_atom": 3.3, "centre_eV": -3.38, "lower_mark_eV": -5.1, "upper_mark_eV": -2.0}}, "states_at_the_fermi_level_per_eV_per_atom": 0.47, "mean_states_per_eV_per_atom_in_ranges_from_the_fermi_level": {"−1.5 to 0 eV": 0.59, "−0.3 to 0 eV": 0.49, "0 to 0.3 eV": 0.46, "0 to 1.5 eV": 0.35}, "shares_at_the_fermi_level_percent": {"Hf 5d": 82, "Si 3p": 7, "C 2p": 4, "the rest": 7}, "states_at_the_fermi_level_per_eV_per_atom_of_its_element": {"Hf 5d": 0.65, "Si 3p": 0.17, "C 2p": 0.092}}, "structure": {"cell": {"a": 3.426, "b": 11.041, "c": 8.672}, "sites": [["Hf", "4c", 0, 0.0568, 0.25], ["Hf", "8f", 0, 0.3684, 0.0514], ["Si", "4c", 0, 0.7485, 0.25], ["C", "4a", 0, 0, 0]], "relaxed_in": "r²SCAN", "starting_structure": "a calculated one from the Alexandria database"}, "ground_state": {"method": "r²SCAN", "program": "our DFT code", "energy_above_hull_meV_per_atom": 40, "magnetic_order": "none"}, "notes_on_the_results": {"notes": ["Part of Hf 5d lies far down, among the s bands, which pull its lower mark down to −7.2 eV, so that isn't given as a value.", "Within 1.5 eV of the Fermi level the density of states, per eV and atom and averaged over about 0.1 eV, is highest (0.75) at −1.10 eV. It stays above half of that from −1.43 to +0.47 eV. Within 1.5 eV of the Fermi level it is lowest (0.23) at +0.75 eV."]}, "run_times": {"this_property": ["Our DFT code, r²SCAN single point with density of states (10 atoms, 484 k-points, 3,200-point k-mesh for the density of states): 41 s on 16 vCPUs (AMD EPYC)."]}}